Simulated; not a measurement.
{"formula": "Bi2Cu2ScO4Te2", "space_group": "I4/mmm", "property": "orbital make-up of the electronic states", "method": {"name": "r²SCAN+rVV10, with Löwdin's projections of the states", "program": "our DFT code", "known_error": "In our tests on 61 crystals, our DFT code and VASP agreed within 0.05 eV on a centre and 1 point on a share nine times in ten, but another choice of orbitals often changes a share by 10 to 60% of itself, and typically moves a centre by 0.1 eV, or by 0.3 for an early metal's d and 0.7 for a metal's p."}, "notes": ["Our DFT code projects the states on free atoms' orbitals, made orthogonal by Löwdin's method, and our own script averages over energy, so counts and shares are approximate.", "A shell's centre is the mean energy of the middle 80% of its filled states, over all its element's atoms, and its marks are the means around their 10% and 90% points. Its count includes its share of the bonds, so a formally empty shell has one too.", "What a shell has below the lowest energy that is counted, as in the 2s bands of N, O and F, is left out, so its count can be short.", "Energies are from the Fermi level, and states are counted down to −12 eV, or −17 for Bi 6s and Te 5s. A shell may have gaps between its marks, so its centre is a mean and needn't be a level. Weight in a distant band can pull a mark far out, and the centre too.", "Densities of states are of both spins, and are converged to about 5%, except beside narrow peaks and in dips. Those at the Fermi level are averaged over about 0.1 eV, so beside a steep edge they take in its tail.", "The rest of the states lies in shells that aren't named, such as most elements' outer s, or in no orbital, as between the atoms. Most metals' empty p shells aren't projected on, so their neighbours' counts and shares take in part of that weight.", "The d shell of Sc is wide enough to take in part of the neighbours' states, so its weight in the filled states and at the Fermi level can be too high.", "These states are calculated without spin–orbit coupling, which would split Bi 6p and Te 5p."], "values": {"filled_shells": {"Bi 6s": {"electrons_per_atom": 1.7, "centre_eV": -10.05, "lower_mark_eV": -12.0, "upper_mark_eV": -3.1}, "Bi 6p": {"electrons_per_atom": 1.5, "centre_eV": -5.17, "lower_mark_eV": -6.7, "upper_mark_eV": -2.6}, "Cu 3d": {"electrons_per_atom": 9.8, "centre_eV": -2.99, "lower_mark_eV": -4.2, "upper_mark_eV": -1.6}, "Sc 3d": {"electrons_per_atom": 1.1, "centre_eV": -4.62, "lower_mark_eV": -6.5, "upper_mark_eV": -2.9}, "O 2p": {"electrons_per_atom": 5.0, "centre_eV": -4.38, "lower_mark_eV": -6.8, "upper_mark_eV": -2.6}, "Te 5s": {"electrons_per_atom": 1.8, "centre_eV": -11.78, "lower_mark_eV": -12.7, "upper_mark_eV": -7.1}, "Te 5p": {"electrons_per_atom": 4.6, "centre_eV": -3.32, "lower_mark_eV": -5.8, "upper_mark_eV": -0.8}}, "states_at_the_fermi_level_per_eV_per_atom": 0.16, "mean_states_per_eV_per_atom_in_ranges_from_the_fermi_level": {"−1.5 to 0 eV": 0.32, "−0.3 to 0 eV": 0.15, "0 to 0.3 eV": 0.15, "0 to 1.5 eV": 0.064}, "shares_at_the_fermi_level_percent": {"Te 5p": 63, "Cu 3d": 22, "Bi 6p": 4, "O 2p": 4, "Bi 6s": 2, "Te 5s": 2, "the rest": 3}, "states_at_the_fermi_level_per_eV_per_atom_of_its_element": {"Bi 6s": 0.018, "Bi 6p": 0.038, "Cu 3d": 0.18, "Sc 3d": 0.008, "O 2p": 0.017, "Te 5s": 0.015, "Te 5p": 0.54}}, "structure": {"cell": {"a": 3.806, "c": 26.287}, "sites": [["Bi", "4e", 0, 0, 0.4088], ["Cu", "4d", 0, 0.5, 0.25], ["Sc", "2a", 0, 0, 0], ["O", "8g", 0, 0.5, 0.0482], ["Te", "4e", 0, 0, 0.1833]], "relaxed_in": "r²SCAN+rVV10", "starting_structure": "a calculated one from the Alexandria database"}, "ground_state": {"method": "r²SCAN+rVV10", "program": "our DFT code", "energy_above_hull_meV_per_atom": 25, "magnetic_order": "none"}, "notes_on_the_results": {"notes": ["Within 1.5 eV of the Fermi level the density of states, per eV and atom and averaged over about 0.1 eV, is highest (0.76) at −1.35 eV. It stays above half of that from −1.58 to −1.02 eV, which reaches beyond those 1.5 eV. Unaveraged, it is under 0.002, as in a gap or a very light band, from about +0.63 to +1.18 eV.", "The remaining notes are on the crystal's structure and ground state.", "The ground state's Fermi level lies about 0.6 eV below a gap of about 0.4 eV, with 1 hole between them for every 11 atoms."]}, "run_times": {"this_property": ["Our DFT code, r²SCAN+rVV10 single point with density of states (11 atoms, 10×10×10 k-mesh, 17×17×17 k-mesh for the density of states): 36 s on 16 vCPUs (AMD EPYC)."]}}